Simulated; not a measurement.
{"formula": "ScNiRu2B", "space_group": "P4/mmm", "property": "plasma frequency and Fermi velocity", "method": {"name": "r²SCAN", "program": "The DFT code and BoltzTraP2 26.3.1", "known_error": "In our tests on 28 metals, its plasma frequencies missed the measured ones by 13% in the median and were mostly too high, most of all in the magnets Fe and FeSn, at 1.7 and 2.6 times the measured."}, "notes": ["BoltzTraP2 interpolated the bands from 273 irreducible k-points. The sums over the Fermi surface are at 300 K, without spin–orbit coupling. The plasma frequency is Drude's, unscreened. All electrons are taken to have one mean free path λ, which isn't calculated. Correlations that make electrons heavier are left out.", "These are the figures of the magnetic order that is given, and can change much with that order."], "caution": "The crystal's structure or ground state is in some doubt; see the notes after the results.", "values": {"plasma_frequency_eV": 4.12, "rms_fermi_velocity_1e5_m_per_s": 3.78, "resistivity_times_mean_free_path_1e-16_ohm_m2": 12.7, "lowest_plasma_frequency_eV": 2.6, "highest_plasma_frequency_eV": 4.69, "resistivity_times_mean_free_path_along_best_axis_1e-16_ohm_m2": 10.1, "resistivity_times_mean_free_path_along_worst_axis_1e-16_ohm_m2": 25.4, "spin_polarisation_of_current_percent": -1}, "structure": {"cell": {"a": 4.116, "c": 3.823}, "sites": [["Sc", "1a", 0, 0, 0], ["Ni", "1c", 0.5, 0.5, 0], ["Ru", "2e", 0, 0.5, 0.5], ["B", "1d", 0.5, 0.5, 0.5]], "relaxed_in": "r²SCAN", "starting_structure": "a calculated one from the Alexandria database"}, "ground_state": {"method": "r²SCAN", "program": "dft", "energy_above_hull_meV_per_atom": 90, "magnetic_order": "ferromagnetic", "kind_of_order_is_decided_in_this_method": false}, "notes_on_the_results": {"notes": ["The plasma frequency is 4.69 eV in the ab plane and 2.60 along c, with a root mean square of 4.12.", "The resistivity times λ is 10.1 × 10⁻¹⁶ Ω m² in the ab plane and 25.4 along c, with a harmonic mean of 12.7.", "The mean plasma frequency is 2.90 eV for the majority spin and 2.92 eV for the minority spin, which add in squares. In these sums the two spins have 0.41 and 0.18 states per eV and atom, with root-mean-square velocities of 3.20 and 4.81 × 10⁵ m/s. With one relaxation time, the current's spin polarisation is 1%, in favour of the minority spin.", "The remaining notes are on the crystal's structure and ground state.", "The magnetic order is undecided, since the lowest states are too close to rank with confidence. DFT often gives a metal weak moments that the real one lacks, so this one's may not be real."]}, "run_times": {"this_property": ["r²SCAN single point with band energies (5 atoms, 1,296 k-points, bands at 120 k-points, spin-polarised): 18 s on 4 vCPUs (AMD EPYC).", "r²SCAN single point with band energies, 2 runs (5 atoms, 1,296 k-points, spin-polarised): 10 s (bands at 320 k-points) and 13 s (bands at 273 k-points) on 16 vCPUs (AMD EPYC).", "BoltzTraP2, band interpolation and Boltzmann transport, 2 runs (5 atoms, 9 bands): 8 s (120 irreducible k-points) and 8 s (273 irreducible k-points) on 4 vCPUs (Intel Xeon).", "Together these used 8.4 vCPU-minutes."]}}